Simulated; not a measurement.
{"formula": "Y7AuS5", "space_group": "Cmcm", "property": "band gap", "method": {"name": "HSE06, without phonons or spin–orbit coupling, but for the values that name the coupling", "program": "dft", "known_error": "In our tests HSE06 closed several narrow gaps, of up to 0.3 eV, and an optical one of 0.75 eV. A zero can also be false where the real crystal has a lower symmetry."}, "notes": ["The calculation keeps the crystal's symmetry, so it could miss a gap that needs orbitals or charges to order, or atoms to pair."], "values": {"band_gap_eV": 0.0, "band_gap_with_spin_orbit_eV": 0.0}, "structure": {"cell": {"a": 3.898, "b": 12.886, "c": 23.543}, "sites": [["Y", "4c", 0, 0.4698, 0.25], ["Y", "8f", 0, 0.0904, 0.6096], ["Y", "8f", 0, 0.1861, 0.176], ["Y", "8f", 0, 0.3629, 0.5364], ["Au", "4c", 0, 0.7973, 0.25], ["S", "4a", 0, 0, 0], ["S", "8f", 0, 0.2748, 0.0704], ["S", "8f", 0, 0.4526, 0.6406]], "relaxed_in": "r²SCAN", "starting_structure": "a calculated one from the Alexandria database"}, "ground_state": {"method": "r²SCAN", "program": "dft", "energy_above_hull_meV_per_atom": 2, "band_gap_eV": 0.0, "band_gap_with_spin_orbit_eV": 0.0, "magnetic_order": "none"}, "notes_on_the_results": {"notes": ["When HSE06 is made self-consistent with spin–orbit coupling, there is still no gap."]}, "run_times": {"this_property": ["HSE06 single point with band energies (26 atoms, 20 k-points, bands at 11 k-points): 73 s on 32 vCPUs (Intel Xeon).", "r²SCAN+SOC single point with band energies (26 atoms, 48 k-points, with a search for the band edges over many further k-points): 80 s on 16 vCPUs (Intel Xeon).", "HSE06+SOC single point with band energies (26 atoms, 20 k-points, bands at 3 k-points): 19 min on 8 vCPUs (Intel Xeon).", "Together these used 3.5 vCPU-hours."]}}